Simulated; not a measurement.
{"formula": "Nb4Ir5In", "space_group": "P4/mmm", "property": "Bader charges", "method": {"name": "r²SCAN, with Bader's analysis of the density", "program": "our DFT code", "known_error": "In our tests on over 100 crystals, our DFT code's and VASP's mean charges of an element differed by 0.01 e in the median, and by about 0.3 e at most, in perchlorates, where our DFT code's match a calculation with all the electrons."}, "notes": ["Sites are numbered by element in the order of the structure's list, and are given only where an element's atoms differ by 0.05 e or more.", "A Bader charge is not an oxidation state: in a salt it's usually smaller, and in an alloy it also counts how the atoms share the space.", "Our own script averages the atoms' charges, and gives any maximum of the density on a bond between two like atoms of a non-metal or metalloid to those atoms.", "Electrons between the atoms, as in an electride, count as an atom's unless the density has a maximum there.", "The values leave out spin–orbit coupling."], "values": {"mean_charges_e": {"Nb": 1.28, "Ir": -1.17, "In": 0.71}, "charges_of_unlike_sites_e": {"Nb1": 1.25, "Nb2": 1.31, "Ir1": -1.25, "Ir2": -1.25, "Ir3": -1.04}, "mean_basin_volumes_Å3": {"Nb": 12.6, "Ir": 19.2, "In": 14.2}}, "structure": {"cell": {"a": 2.896, "c": 19.128}, "sites": [["Nb", "2g", 0, 0, 0.0999], ["Nb", "2g", 0, 0, 0.3001], ["Ir", "1c", 0.5, 0.5, 0], ["Ir", "2h", 0.5, 0.5, 0.1997], ["Ir", "2h", 0.5, 0.5, 0.3963], ["In", "1b", 0, 0, 0.5]], "relaxed_in": "r²SCAN", "starting_structure": "a calculated one from the Alexandria database"}, "ground_state": {"method": "r²SCAN", "program": "our DFT code", "energy_above_hull_meV_per_atom": 42, "magnetic_order": "none"}, "run_times": {"this_property": ["Our DFT code, r²SCAN single point with Bader charges (10 atoms, 576 k-points): 31 s on 4 vCPUs (AMD EPYC)."]}}